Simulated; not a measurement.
{"material": "amorphous As₇Sb₇Te₈₆", "family": "infrared chalcogenide glasses", "design": {"base": "Te", "second": "Sb", "second_percent": 7, "third": "As", "third_percent": 7, "fourth": null, "fourth_percent": 0}, "nominal_atomic_percent": {"As": 7.0, "Sb": 7.0, "Te": 86.0}, "method": "One cell of this glass. A learned potential (a NEP) made a melt of about 100 atoms at 1400 K. The DFT code then cooled it on r²SCAN+rVV10's own forces, from 1200 to 300 K at 14 K/ps under 0.3 GPa, at Γ, with large-core PAW datasets, a cutoff of 300 eV, a smearing of 0.15 eV, steps of 12 fs and a loose convergence of the electrons. It then relaxed the atoms and the volume at 0 K, with its usual datasets. One cell's values scatter about the glass's. The load was chosen to bring six trial glasses near their measured densities when a learned potential cooled them. So fast a quench leaves more disorder than a real glass has, and the composition may really crystallise or unmix. The DFT code calculated the cells in r²SCAN+rVV10 at Γ, without spin. A cell counts as relaxed if no force is over 0.15 eV/Å. A learned potential proposes how the ions follow a strain or a field, and directions in which it slides are pinned. That can leave one cell's modulus a fifth too high. The moduli are Voigt's averages, an upper bound. Neighbours are counted within 0.4 Å of the sum of their covalent radii but not across four-membered rings, and their means are over the atoms. The mean bond length averages each kind of bond's median. The formation energy is from the elements' crystals, in the same build and at the same cutoff but on their own k-meshes, with no correction. The electrons' responses are plain r²SCAN's. ε∞ and the Born charges are by perturbation theory, on a shifted 2×2×2 mesh. The spectrum is the DFT code's, of independent electrons on a 2×2×2 mesh, with the empty bands raised by HSE06's shift. Tauc's line is fitted where α is 100,000 to 400,000 per cm. The index is at 1550 nm, from that spectrum alone. The index leaves out the defects' absorption, below the Tauc gap or under 0.25 eV in r²SCAN. From that cut up to the foot of the range of Tauc's fit, or to 0.2 eV above the cut if that is higher, ε₂ is capped by a curve of Tauc's form, (1 − cut/E)², which is scaled to meet the spectrum there, so that ε₂ falls to zero with no step. That shape is a choice. The cut, and the share of ε₂ that the cap keeps, are the whole glass's. A nearly gapless cell's index can be a fifth from the others'.", "check_against_measurements": "None of these values has been checked against measurements.", "atoms_in_the_cell": {"As": 7, "Sb": 7, "Te": 86}, "density_g_per_cm3": 5.616, "youngs_modulus_gpa": null, "mean_coordination": 2.26, "mean_bond_length_angstrom": 2.795, "formation_energy_ev_per_atom": 0.091, "static_dielectric_constant": 33.113, "refractive_index": 4.495, "tauc_gap_ev": 0.778, "bulk_modulus_gpa": null, "shear_modulus_gpa": null, "electronic_dielectric_constant": 17.236, "hse06_gap_between_levels_at_gamma_ev": 0.869, "failures": [], "structure_relaxed_by_dft": {"cubic_cell_side_angstrom": 15.4, "positions_angstrom": {"As": [[2.415, 2.06, 10.947], [12.461, 12.325, 14.31], [13.856, 13.89, 12.933], [14.091, 15.234, 4.988], [9.936, 3.847, 14.266], [0.461, 8.571, 2.916], [12.037, 14.724, 6.332]], "Sb": [[3.306, 13.4, 0.498], [7.241, 2.901, 6.208], [7.013, 7.183, 3.834], [2.158, 8.109, 9.846], [8.059, 7.79, 15.114], [0.443, 4.633, 4.494], [1.967, 0.742, 3.494]], "Te": [[1.155, 6.587, 6.89], [10.135, 10.686, 5.261], [12.846, 1.417, 3.216], [11.227, 2.41, 12.492], [7.802, 1.294, 10.119], [1.313, 10.596, 6.476], [12.377, 7.365, 1.538], [5.619, 2.123, 8.616], [0.534, 13.078, 1.173], [3.351, 0.835, 1.045], [0.001, 7.388, 11.542], [6.459, 12.074, 14.739], [3.845, 10.011, 15.3], [5.573, 6.341, 15.178], [1.784, 10.829, 3.338], [4.384, 9.885, 2.662], [7.538, 9.308, 2.031], [4.51, 11.671, 11.055], [0.924, 14.123, 7.001], [9.355, 9.639, 9.832], [9.39, 3.737, 3.966], [3.593, 13.695, 4.633], [13.576, 9.743, 2.487], [8.623, 13.109, 0.687], [11.243, 8.973, 14.786], [9.711, 6.738, 4.619], [1.452, 6.675, 13.759], [11.732, 6.896, 8.164], [14.575, 3.957, 8.85], [0.403, 12.206, 12.705], [1.94, 3.187, 13.289], [6.494, 9.268, 5.767], [5.9, 13.551, 3.061], [9.152, 7.933, 7.209], [11.279, 6.618, 12.558], [6.107, 4.413, 13.291], [1.854, 5.093, 1.444], [13.732, 12.749, 4.036], [11.464, 4.619, 10.578], [14.5, 2.925, 13.137], [13.347, 6.001, 4.276], [10.421, 13.826, 10.698], [9.036, 3.946, 8.137], [10.99, 12.604, 3.473], [6.654, 14.444, 11.255], [14.916, 8.402, 5.557], [2.973, 14.115, 13.149], [8.937, 0.79, 3.424], [10.345, 11.937, 12.722], [7.811, 4.701, 1.837], [11.447, 3.154, 6.974], [12.176, 0.869, 8.454], [8.55, 1.946, 0.092], [2.295, 1.096, 7.154], [11.771, 4.157, 0.757], [4.34, 4.263, 2.417], [12.118, 9.213, 9.628], [1.864, 4.144, 9.361], [4.982, 5.61, 6.945], [3.805, 9.197, 11.966], [4.491, 5.278, 11.216], [0.543, 10.282, 9.168], [13.819, 5.256, 14.646], [13.579, 10.086, 13.559], [4.853, 15.282, 6.859], [8.755, 7.396, 11.589], [15.009, 15.317, 15.118], [13.091, 13.354, 10.008], [13.138, 12.508, 7.272], [3.378, 2.901, 4.672], [3.831, 8.073, 6.292], [12.438, 0.005, 0.87], [14.797, 2.651, 6.348], [8.588, 0.406, 6.16], [7.467, 9.888, 13.309], [7.059, 12.717, 7.791], [0.154, 0.768, 10.54], [6.334, 6.243, 9.274], [9.545, 14.982, 14.256], [0.09, 2.961, 2.069], [5.36, 0.285, 13.368], [6.062, 10.41, 9.038], [1.052, 13.603, 9.87], [9.786, 12.181, 7.641], [6.162, 0.818, 2.477], [1.21, 9.126, 15.203]]}}, "notes_on_the_results": {"why_null": "Values of youngs_modulus_gpa, bulk_modulus_gpa and shear_modulus_gpa that aren't known to be sound are left out."}, "run_times": ["melt and quench on a learned NEP in LAMMPS, and an anneal on PET-MAD-S 1.6, of which only 4 hot melts are used here, 6 runs (100 atoms): 735 to 903 s each on 4 vCPUs (AMD EPYC, Intel Xeon).", "r²SCAN+rVV10 dynamics in the DFT code, for one of a quench's four stages, 16 runs (100 atoms): 175 to 236 s each on one H100.", "r²SCAN+rVV10 relaxation, 4 runs (100 atoms): 294 to 468 s each on 8 vCPUs (Intel Xeon).", "r²SCAN optical spectrum and HSE06 levels in the DFT code, 4 runs (100 atoms): 163 to 254 s each on 16 vCPUs (AMD EPYC, Intel Xeon).", "r²SCAN+rVV10 elastic constants in the DFT code, with the ions' moves proposed by the learned potential PET-MAD-S 1.6, 4 runs (100 atoms): 206 to 640 s each on 16 vCPUs (AMD EPYC, Intel Xeon).", "r²SCAN response to a field in the DFT code, 3 runs (100 atoms): 26 to 51 s each on one H100.", "r²SCAN+rVV10 force constants in the DFT code, along moves proposed by the learned potential PET-MAD-S 1.6, 3 runs (100 atoms): 209 to 275 s each on 16 vCPUs (AMD EPYC, Intel Xeon)."]}